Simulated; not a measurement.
{"formula": "Mn2O(PO4)", "space_group": "P-1", "property": "orbital make-up of the electronic states", "method": {"name": "r²SCAN+U (U = 1.7 eV on Mn), with Löwdin's projections of the states", "program": "our DFT code", "known_error": "In our tests on eleven compounds of Cr to Ni, VASP's U, which acts on other orbitals than our DFT code's, gave the d states 1 to 9 points more of the valence edge, in one made the lowest empty state another band's, and moved the d states' centre up by up to 0.4 eV and the anion's p down by up to 0.6 in the five where those were compared, while another choice of orbitals often changes a share by 10 to 60% of itself."}, "notes": ["Our DFT code projects the states on free atoms' orbitals, made orthogonal by Löwdin's method, and our own script averages over energy, so counts and shares are approximate.", "A shell's centre is the mean energy of the middle 80% of its filled states, over all its element's atoms, and its marks are the means around their 10% and 90% points. Its count includes its share of the bonds, so a formally empty shell has one too.", "What a shell has below the lowest energy that is counted, as in the 2s bands of N, O and F, is left out, so its count can be short.", "Energies are from the valence-band top, and states are counted down to −12 eV. A shell may have gaps between its marks, so its centre is a mean and needn't be a level. Weight in a distant band can pull a mark far out, and the centre too.", "The U lowers the filled states of the shell that it acts on and raises the empty ones, so these figures depend on its size.", "The shares of the highest filled and the lowest empty state are means over any states that are degenerate with them. Those within 0.3 eV can differ, since a flatter band nearby can outweigh that state.", "The rest of the states lies in shells that aren't named, such as most elements' outer s, or in no orbital, as between the atoms. Most metals' empty p shells aren't projected on, so their neighbours' counts and shares take in part of that weight.", "The remaining notes are on the crystal's structure and ground state.", "In our tests on oxides, the gap in r²SCAN with a U missed measured ones by 0.5 eV on average, and was about as often too wide as too narrow.", "r²SCAN+U can choose the wrong magnetic order, or give one to a crystal that really has none."], "caution": "The crystal's structure or ground state is in some doubt; see the notes after the results.", "structure": {"cell": {"a": 5.008, "b": 6.431, "c": 6.83, "alpha": 110.97, "beta": 100.85, "gamma": 104.27}, "sites": [["Mn", "2i", 0.1342, 0.0493, 0.2469], ["Mn", "2i", 0.3383, 0.7409, 0.8775], ["P", "2i", 0.3259, 0.6134, 0.3138], ["O", "2i", 0.0819, 0.3873, 0.2804], ["O", "2i", 0.2012, 0.729, 0.1748], ["O", "2i", 0.2734, 0.0434, 0.9636], ["O", "2i", 0.4237, 0.4529, 0.7607], ["O", "2i", 0.4366, 0.7825, 0.5595]], "relaxed_in": "r²SCAN+U (U = 1.7 eV on Mn)", "starting_structure": "a calculated one from the Materials Project"}, "values": {"filled_shells": {"Mn 3d": {"electrons_per_atom": 5.0, "centre_eV": -3.37, "lower_mark_eV": -6.0, "upper_mark_eV": -1.0}, "P 3p": {"electrons_per_atom": 1.0, "centre_eV": -6.44, "lower_mark_eV": -7.5, "upper_mark_eV": -3.4}, "O 2p": {"electrons_per_atom": 5.1, "centre_eV": -4.17, "lower_mark_eV": -7.5, "upper_mark_eV": -1.7}}, "shares_within_0.3_eV_of_the_valence_band_top_percent": {"Mn 3d": 53, "O 2p": 40, "P 3p": 1, "the rest": 6}, "shares_within_0.3_eV_of_the_conduction_band_bottom_percent": {"Mn 3d": 52, "O 2p": 40, "P 3p": 1, "the rest": 7}, "shares_of_the_highest_filled_state_percent": {"Mn 3d": 51, "O 2p": 44, "the rest": 5}, "shares_of_the_lowest_empty_state_percent": {"Mn 3d": 53, "O 2p": 38, "P 3p": 1, "the rest": 9}}, "ground_state": {"method": "r²SCAN+U", "program": "our DFT code", "energy_above_hull_meV_per_atom": 33, "magnetic_order": "antiferromagnetic"}, "notes_on_the_results": {"notes": ["The remaining notes are on the crystal's structure and ground state.", "Another structure of this formula, one from the Materials Project in space group P-1 too but with its atoms arranged differently, lies 32 meV per atom below the crystal.", "The electrons with a U may settle in several states, and this is the lowest that a search found in this cell."]}, "run_times": {"this_property": ["Our DFT code, r²SCAN+U single point with density of states (32 atoms, 48 k-points, 567-point k-mesh for the density of states, spin-polarised): 4.7 min on 16 vCPUs (Intel Xeon)."]}}